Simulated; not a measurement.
{"formula": "MgCoP4O12", "space_group": "C2/c", "property": "surface energy and band edges", "of": {"face": "(0 0 1)", "terminations": ["O, with O at 0.11 Å and O at 0.27 Å beneath it as cut", "2 O, with O at 0.23 Å beneath it as cut"]}, "method": {"name": "r²SCAN+U (U = 2.3 eV on Co) on a slab, with HSE06 for the band edges that are marked so", "program": "dft", "known_error": "Magnets with a gap are untested, and on ten faces of other crystals ionisation energies were on average 0.8 eV too low in r²SCAN and 0.4 eV off in HSE06, and up to 1.7 and 1.1 too low. No slab in those tests had a U."}, "notes": ["The cut parts groups that share a corner in the crystal, and leaves the bridging O on only one of them. Such a face may bond again in a way that wasn't found, and lie much lower.", "The slab was started in the crystal's magnetic order, and no other was tried at the face.", "The band edges are the crystal's own, and leave out the face's states in the gap, which either side may hold.", "The moments are sizes, for each element's outermost atoms, however deep those lie. Each is within a sphere whose radius is about 0.4 of its atom's shortest bond, so a change in that bond at the face changes the value by that alone.", "The cut breaks 4.1 Co–O (2.03 to 2.12 Å), 4.1 Mg–O (2.00 to 2.14 Å) and 4.1 P–O (1.60 Å) bonds per nm², for the two new faces together.", "The slab's two sides differ, so its energy and stress are their means, and any pair of numbers is in the order of the terminations.", "The slab is bare and stoichiometric. A learned potential (PET-OMat) chose its cut and starting positions, from which r²SCAN+U relaxed it, with its middle held. A reconstruction may have been missed.", "The remaining notes are on the crystal's structure and ground state.", "In our tests on oxides, the gap in r²SCAN with a U missed measured ones by 0.5 eV on average, and was about as often too wide as too narrow.", "r²SCAN+U can choose the wrong magnetic order, or give one to a crystal that really has none."], "caution": "Some of these results are doubtful; see the notes after them.", "values": {"mean_surface_energy_J_per_m2": 0.92, "ionisation_energy_eV": [8.67, 8.73], "electron_affinity_eV": [4.85, 4.9], "ionisation_energy_hse06_eV": [9.21, 9.28], "electron_affinity_hse06_eV": [4.24, 4.31], "filled_surface_states_above_valence_top_eV": 0.21, "empty_surface_states_below_conduction_bottom_eV": 0.17, "mean_tensile_surface_stress_averaged_over_directions_N_per_m": -0.2, "outer_atoms_move_out_from_slab_middle_A": [{"O": 0.86}, {"O": {"least": -0.29, "greatest": 0.75}}], "moment_within_spheres_of_topmost_atoms_μB": [{"Co": 2.52}, {"Co": 2.63}], "their_moment_within_spheres_in_the_crystal_μB": [{"Co": 2.63}, {"Co": 2.63}]}, "structure": {"cell": {"a": 11.768, "b": 8.267, "c": 10.023, "beta": 119.01}, "sites": [["Mg", "4e", 0, 0.552, 0.25], ["Co", "4c", 0.25, 0.25, 0], ["P", "8f", 0.0093, 0.2389, 0.4778], ["P", "8f", 0.1972, 0.0097, 0.6958], ["O", "8f", 0.0292, 0.3803, 0.4033], ["O", "8f", 0.0465, 0.2608, 0.9158], ["O", "8f", 0.0766, 0.108, 0.1495], ["O", "8f", 0.1447, 0.146, 0.5664], ["O", "8f", 0.1995, 0.421, 0.8225], ["O", "8f", 0.2326, 0.0777, 0.8466]], "relaxed_in": "r²SCAN+U (U = 2.3 eV on Co)", "starting_structure": "a calculated one from the Materials Project", "slab": {"atoms": 108, "thickness_A": 26.3, "surface_cell": {"a": 7.19, "b": 7.19, "gamma": 109.8}}}, "ground_state": {"method": "r²SCAN+U", "program": "dft", "energy_above_hull_meV_per_atom": 0, "magnetic_order": "antiferromagnetic"}, "notes_on_the_results": {"notes": ["Relaxing moves O atoms by up to 2.2 Å, so the values are of a face that has rearranged, and may no longer end as it was cut.", "In HSE06 the crystal and the slab may have their open shells in different states, so its band edges are less sure.", "The surface stress isn't converged with thickness: a thinner slab gives 0.0 N/m.", "In the slab's middle, the orbitals that have a U started from the crystal's own filling. Near its faces they went on from a thinner slab's, which had started from that too. The free atoms were slightly shaken. Some or all of the outer Co ions ended in another filling than the crystal's. The outer ions' other fillings weren't searched, and one may lie lower."]}, "run_times": {"this_property": ["The learned potential PET-OMat, first guess at the structure, which DFT may not use (36 atoms): 9 s on 4 vCPUs (Intel Xeon).", "The learned potential PET-OMat, screening and relaxations of candidate slabs, 4 runs: from 3.6 min (at most 96 atoms, 1 face) to 15 min (at most 200 atoms, 10 faces) on 16 vCPUs, summing to 28 min.", "r²SCAN+U relaxation in a fixed cell, 9 runs (spin-polarised): from 57 s (36 atoms, 30 k-points, 7 steps) to 7.2 min (108 atoms, 9 k-points, cell with vacuum, 13 steps) on 16 vCPUs, summing to 31 min.", "r²SCAN+U single point, 14 runs (spin-polarised): from 10 s (36 atoms, 30 k-points) to 2.6 min (108 atoms, 9 k-points, cell with vacuum) on 16 vCPUs, summing to 16 min.", "r²SCAN+U single point with band energies, 5 runs (spin-polarised): from 11 s (36 atoms, 18 k-points, bands at 1 k-point) to 5.7 min (108 atoms, 6 k-points, bands at 17 k-points, cell with vacuum) on 16 vCPUs, summing to 14 min.", "HSE06 single point with band energies (36 atoms, 16 k-points, bands at 1 k-point, spin-polarised): 3.3 min on 16 vCPUs (Intel Xeon).", "HSE06 single point, unfinished, 2 runs (72 atoms, 4 k-points, spin-polarised, cell with vacuum): 20 h each on 16 vCPUs (Intel Xeon).", "HSE06 single point (72 atoms, 4 k-points, spin-polarised, cell with vacuum): 2.8 h on 16 vCPUs (Intel Xeon).", "Together these used 710 vCPU-hours.", "These runs were for 3 cuts of its faces together."]}}